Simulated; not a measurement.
{"material": "amorphous SiTiO₄ on InGaP₂", "family": "amorphous insulators on silicon, germanium and other cubic channels", "design": {"channel": "InGaP2", "host": "Si", "guest": "Ti", "share": 0.5, "nitrogen": 0}, "what": "one cell of amorphous SiTiO₄", "formula": "Ti18O72Si18", "method": "Quenched from the melt with the learned potential PET-MAD, which also gave the vibrations, and relaxed with its cell in r²SCAN (our DFT code). The gap with vibrations is from one snapshot, so its difference from the gap at rest is noisy. A gap is at Γ. It passes over one filled level for every 20 anions, and up to as many empty ones that are spread over fewer than ten atoms. The optical permittivity is from r²SCAN in VASP.", "check_against_measurements": {"summary": "This method failed its check, against internal photoemission from one group on 12 channels and photoemission from seven groups on silicon. Between channels, a change in the insulator's conduction edge over the channel's valence edge was 0.68 eV off (root mean square), where 0.5 was allowed and predicting no change gives 0.70. A change of insulator was 0.69 eV off for electrons, against 0.64, and 0.87 for holes, against 0.92. Without silica, both were about twice as far off as predicting no change. Against internal photoemission, the conduction edges of insulators other than silica lay 0.5 eV too low on silicon, on average, and 0.5 eV too high on germanium. Barriers for holes were 0.7 eV too high on average, and Al₂O₃'s and HfO₂'s on silicon 0.9 to 2.3 eV too high. Nine of the alloy channels weren't compared, SiGe among them. The channel's gap, which the barrier for electrons subtracts, is unchecked, as are the density, the permittivity and the bonds.", "properties": {}}, "caveats": ["By our own rule, a cell is partly crystallised if its cations' strongest Bragg peak is over half a perfect crystal's. Glassy ones have 0.15 to 0.4 of it, and some lie between.", "The hybrid's gaps of these glasses can miss those of real films by about 2 eV either way. Silica's is 9.9 eV against a measured 8.9 (Afanas'ev and Stesmans, 2000)."], "quench_ps": 13.8, "partly_crystallised": false, "density_g_cm3": 2.407, "optical_permittivity_zz": 2.883, "gap_ev": {"r2scan": 3.877, "hse06": 5.053, "dielectric_dependent_pbe0": 6.827, "dielectric_dependent_pbe0_with_vibrations": 6.41}, "cations": {"Si": {"anions_around": 4.0, "median_bond_angstrom": 1.619}, "Ti": {"anions_around": 4.556, "median_bond_angstrom": 1.829}}, "largest_force_left_ev_angstrom": 0.017, "structure_from_learned_potential": {"lattice_angstrom": [[12.063, 0.0, 0.0], [0.0, 12.063, 0.0], [0.0, 0.0, 12.063]], "sites_fractional": [["Ti", 0.3511, 0.0487, 0.5432], ["O", 0.7005, 0.0807, 0.9366], ["O", 0.2456, 0.2174, 0.0082], ["Ti", 0.9937, 0.8678, 0.3021], ["Si", 0.3367, 0.9034, 0.996], ["Ti", 0.5857, 0.4234, 0.6588], ["O", 0.9096, 0.2666, 0.29], ["Ti", 0.9974, 0.7234, 0.0457], ["Si", 0.2273, 0.5751, 0.0819], ["O", 0.6618, 0.9702, 0.5476], ["Si", 0.7873, 0.5638, 0.1246], ["O", 0.974, 0.7231, 0.8936], ["O", 0.3428, 0.8949, 0.507], ["Si", 0.9797, 0.4111, 0.8175], ["Si", 0.8055, 0.0619, 0.0159], ["Si", 0.653, 0.0143, 0.8294], ["Ti", 0.0545, 0.6622, 0.7864], ["O", 0.6779, 0.2724, 0.1951], ["Si", 0.4531, 0.6912, 0.0373], ["O", 0.7123, 0.3711, 0.5936], ["O", 0.5971, 0.7228, 0.6803], ["O", 0.7498, 0.7068, 0.8095], ["O", 0.6991, 0.0159, 0.3116], ["Ti", 0.0178, 0.1463, 0.1881], ["O", 0.0752, 0.2703, 0.4778], ["O", 0.9248, 0.0281, 0.2557], ["Si", 0.3664, 0.1647, 0.9823], ["O", 0.0632, 0.5179, 0.8148], ["O", 0.5237, 0.8481, 0.3858], ["O", 0.6498, 0.3475, 0.9749], ["O", 0.8397, 0.4393, 0.1334], ["O", 0.7532, 0.9841, 0.7455], ["O", 0.8512, 0.1723, 0.082], ["O", 0.843, 0.8459, 0.2785], ["Ti", 0.8221, 0.2957, 0.1694], ["O", 0.1057, 0.9697, 0.8724], ["O", 0.5256, 0.5553, 0.3494], ["O", 0.528, 0.4462, 0.1598], ["O", 0.0369, 0.2852, 0.1181], ["Si", 0.7327, 0.7016, 0.6733], ["O", 0.5134, 0.6608, 0.1529], ["O", 0.8777, 0.9968, 0.5709], ["O", 0.3406, 0.6189, 0.0261], ["O", 0.9377, 0.3932, 0.6904], ["Ti", 0.2055, 0.8287, 0.2228], ["O", 0.2353, 0.6033, 0.2146], ["O", 0.063, 0.7541, 0.2316], ["O", 0.1183, 0.1676, 0.2967], ["O", 0.7747, 0.5892, 0.615], ["Si", 0.7675, 0.9393, 0.6207], ["O", 0.7698, 0.973, 0.1096], ["O", 0.8849, 0.6533, 0.1168], ["Si", 0.0, 0.957, 0.5418], ["O", 0.2383, 0.878, 0.0853], ["O", 0.5963, 0.8965, 0.8627], ["Ti", 0.999, 0.3563, 0.3831], ["O", 0.0707, 0.9004, 0.6402], ["O", 0.1517, 0.6637, 0.4642], ["O", 0.0036, 0.8446, 0.4599], ["O", 0.4362, 0.8241, 0.0398], ["O", 0.7, 0.5767, 0.2258], ["O", 0.0529, 0.3192, 0.8817], ["Si", 0.8002, 0.9678, 0.2403], ["O", 0.0044, 0.8721, 0.0552], ["O", 0.0552, 0.0567, 0.4777], ["O", 0.1711, 0.7431, 0.7179], ["O", 0.5204, 0.3089, 0.7232], ["O", 0.1276, 0.6501, 0.032], ["Ti", 0.7184, 0.4637, 0.9063], ["Ti", 0.201, 0.5628, 0.3586], ["Ti", 0.1351, 0.3173, 0.0115], ["Ti", 0.5697, 0.317, 0.0977], ["O", 0.3919, 0.1925, 0.8541], ["O", 0.4121, 0.6875, 0.4815], ["Si", 0.1305, 0.1556, 0.4307], ["Ti", 0.0916, 0.7477, 0.5743], ["O", 0.9017, 0.438, 0.4593], ["Si", 0.0291, 0.9821, 0.98], ["O", 0.8641, 0.4348, 0.8833], ["Si", 0.5659, 0.56, 0.223], ["O", 0.3712, 0.0327, 0.004], ["O", 0.5687, 0.0975, 0.7715], ["O", 0.0737, 0.0701, 0.0732], ["Si", 0.4716, 0.1857, 0.7472], ["O", 0.2014, 0.4477, 0.051], ["O", 0.4109, 0.15, 0.6362], ["Si", 0.3999, 0.8083, 0.423], ["O", 0.4975, 0.4971, 0.5592], ["O", 0.7158, 0.5702, 0.0104], ["O", 0.9922, 0.6657, 0.6461], ["O", 0.2548, 0.1343, 0.467], ["O", 0.3216, 0.7966, 0.3126], ["O", 0.475, 0.0627, 0.4442], ["O", 0.3243, 0.5025, 0.4177], ["Ti", 0.8372, 0.4526, 0.5934], ["O", 0.6407, 0.4933, 0.7818], ["O", 0.1323, 0.9387, 0.2858], ["O", 0.0985, 0.4575, 0.3346], ["Ti", 0.1982, 0.9084, 0.7653], ["Ti", 0.5904, 0.9792, 0.4156], ["Si", 0.4423, 0.5599, 0.4546], ["O", 0.3036, 0.8695, 0.871], ["O", 0.458, 0.224, 0.0622], ["O", 0.7917, 0.8067, 0.6151], ["O", 0.9073, 0.0227, 0.9393], ["O", 0.2666, 0.9987, 0.6797], ["O", 0.5243, 0.6661, 0.9261], ["Ti", 0.605, 0.7496, 0.8308]]}, "structure_after_r2scan": {"lattice_angstrom": [[12.318, -0.07, -0.024], [-0.07, 12.121, 0.033], [-0.024, 0.033, 11.642]], "sites_fractional": [["Ti", 0.3502, 0.0519, 0.5454], ["O", 0.7039, 0.0921, 0.9258], ["O", 0.2533, 0.2253, 0.0025], ["Ti", 0.9909, 0.8663, 0.2874], ["Si", 0.3353, 0.9058, 0.9974], ["Ti", 0.589, 0.416, 0.6501], ["O", 0.9168, 0.2645, 0.2905], ["Ti", 0.9937, 0.7294, 0.0474], ["Si", 0.2202, 0.5879, 0.0613], ["O", 0.6648, 0.9475, 0.5435], ["Si", 0.7837, 0.5627, 0.1233], ["O", 0.9659, 0.739, 0.8909], ["O", 0.3439, 0.8997, 0.5081], ["Si", 0.9654, 0.4001, 0.8236], ["Si", 0.8055, 0.0731, 0.0104], ["Si", 0.6606, 0.0135, 0.8215], ["Ti", 0.0574, 0.6608, 0.8098], ["O", 0.6758, 0.2667, 0.2176], ["Si", 0.4495, 0.695, 0.0305], ["O", 0.7105, 0.3773, 0.5717], ["O", 0.6141, 0.723, 0.6759], ["O", 0.7572, 0.7023, 0.8162], ["O", 0.7019, 0.0185, 0.315], ["Ti", 0.0162, 0.1538, 0.1867], ["O", 0.0817, 0.2698, 0.4805], ["O", 0.9246, 0.0309, 0.255], ["Si", 0.3709, 0.1664, 0.9995], ["O", 0.0275, 0.5185, 0.8375], ["O", 0.5137, 0.8542, 0.3747], ["O", 0.6369, 0.3343, 0.9905], ["O", 0.8313, 0.4398, 0.1496], ["O", 0.7615, 0.99, 0.7373], ["O", 0.8508, 0.1833, 0.0798], ["O", 0.8408, 0.8487, 0.2717], ["Ti", 0.8136, 0.2949, 0.1812], ["O", 0.0985, 0.9619, 0.8739], ["O", 0.5338, 0.5727, 0.3599], ["O", 0.5328, 0.4475, 0.176], ["O", 0.0503, 0.2915, 0.1187], ["Si", 0.7465, 0.7002, 0.6749], ["O", 0.5034, 0.6591, 0.1514], ["O", 0.8789, 0.9948, 0.5525], ["O", 0.3356, 0.6288, 0.0105], ["O", 0.9273, 0.3891, 0.69], ["Ti", 0.2026, 0.8127, 0.2225], ["O", 0.2194, 0.6223, 0.1977], ["O", 0.0542, 0.7468, 0.2187], ["O", 0.1183, 0.1633, 0.2958], ["O", 0.7859, 0.5894, 0.6133], ["Si", 0.7759, 0.9346, 0.613], ["O", 0.7676, 0.9843, 0.1061], ["O", 0.8827, 0.649, 0.1072], ["Si", 0.0007, 0.9525, 0.5361], ["O", 0.2373, 0.8648, 0.0826], ["O", 0.6147, 0.8944, 0.8651], ["Ti", 0.0105, 0.3576, 0.381], ["O", 0.0575, 0.8913, 0.6443], ["O", 0.1491, 0.6627, 0.4626], ["O", 0.0047, 0.8434, 0.4503], ["O", 0.4356, 0.8276, 0.0352], ["O", 0.6969, 0.5916, 0.222], ["O", 0.0525, 0.314, 0.8756], ["Si", 0.8008, 0.9727, 0.2406], ["O", 0.9919, 0.8792, 0.0635], ["O", 0.068, 0.0539, 0.4869], ["O", 0.17, 0.7429, 0.7242], ["O", 0.5373, 0.2939, 0.7154], ["O", 0.1238, 0.6591, 0.9967], ["Ti", 0.7114, 0.4402, 0.9093], ["Ti", 0.2036, 0.5719, 0.3532], ["Ti", 0.1412, 0.3211, 0.0045], ["Ti", 0.5644, 0.3127, 0.1225], ["O", 0.425, 0.1926, 0.8764], ["O", 0.4187, 0.6957, 0.4983], ["Si", 0.136, 0.1552, 0.4341], ["Ti", 0.0878, 0.7423, 0.5821], ["O", 0.9123, 0.44, 0.4517], ["Si", 0.0212, 0.9854, 0.9797], ["O", 0.8508, 0.3967, 0.8937], ["Si", 0.5664, 0.5685, 0.2271], ["O", 0.3628, 0.0345, 0.0212], ["O", 0.5677, 0.0806, 0.7566], ["O", 0.0703, 0.0757, 0.0691], ["Si", 0.4796, 0.1778, 0.7524], ["O", 0.1978, 0.459, 0.0364], ["O", 0.3945, 0.1496, 0.6541], ["Si", 0.3983, 0.8098, 0.4268], ["O", 0.4909, 0.4963, 0.5658], ["O", 0.716, 0.5563, 0.0036], ["O", 0.9981, 0.6565, 0.6578], ["O", 0.2617, 0.1395, 0.4606], ["O", 0.314, 0.7809, 0.3212], ["O", 0.4829, 0.0658, 0.4584], ["O", 0.33, 0.5197, 0.4082], ["Ti", 0.8373, 0.452, 0.5849], ["O", 0.6462, 0.4822, 0.7771], ["O", 0.1318, 0.9268, 0.28], ["O", 0.1114, 0.4574, 0.3319], ["Ti", 0.1915, 0.908, 0.7633], ["Ti", 0.5886, 0.9783, 0.4148], ["Si", 0.4441, 0.5704, 0.461], ["O", 0.3046, 0.883, 0.8653], ["O", 0.4498, 0.2208, 0.0978], ["O", 0.8091, 0.8052, 0.6194], ["O", 0.9052, 0.0305, 0.9341], ["O", 0.2469, 0.0013, 0.669], ["O", 0.5257, 0.6666, 0.9221], ["Ti", 0.6166, 0.7478, 0.8316]]}, "run_times": ["r²SCAN and HSE06 on the channel's crystal in our DFT code (8 atoms): 85 s on 16 vCPUs (Intel Xeon).", "melt, quench and vibrations of the glass with PET-MAD, 6 runs (108 atoms): 1,523 to 1,794 s each on 4 vCPUs (AMD EPYC).", "r²SCAN relaxation of the glass in our DFT code, 6 runs (108 atoms): 120 to 545 s each on 16 vCPUs (AMD EPYC, Intel Xeon).", "levels of the glass in our DFT code, once with HSE06 and twice with dielectric-dependent PBE0, 6 runs (108 atoms): 301 to 599 s each on 16 vCPUs (AMD EPYC, Intel Xeon).", "melt and quench of the insulator on the channel with PET-MAD, 10 runs (238 atoms): 766 to 1,601 s each on 16 vCPUs (AMD EPYC, Intel Xeon).", "r²SCAN relaxation of the stack in our DFT code, 10 runs (238 atoms): 201 to 669 s each on 16 vCPUs (AMD EPYC, Intel Xeon)."]}